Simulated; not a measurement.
{"formula": "MgAl2Se4", "space_group": "R-3m", "property": "surface energy and band edges", "of": {"face": "(0 0 0 1)", "termination": "Se, with Al at 1.05 Å beneath it as cut"}, "method": {"name": "r²SCAN+rVV10 on a slab, with HSE06 for the band edges that are marked so", "program": "dft", "known_error": "In our tests on ten faces, ionisation energies were on average 0.4 eV off in HSE06 and 0.8 in r²SCAN, and up to 1.1 and 1.7 too low (MgO), and seven faces' affinities 0.3 and 0.4 eV off on average, and up to 0.9 and 1.2; the surface energy is untested."}, "notes": ["Layers, chains or molecules can stay where the learned potential left them, with forces under the limit, so the outer atoms' moves are unsure.", "The cut breaks no bond between nearest neighbours.", "The slab is bare and stoichiometric. A learned potential (PET-OMat) chose its cut and starting positions, from which r²SCAN+rVV10 relaxed it, with its middle held. A reconstruction may have been missed.", "The remaining notes are on the crystal's structure and ground state.", "The gap in r²SCAN+rVV10 is typically 20 to 30% too narrow, by our tests."], "caution": "The crystal's structure or ground state is in some doubt; see the notes after the results.", "structure": {"cell": {"a": 3.875, "c": 38.693}, "sites": [["Mg", "3a", 0, 0, 0], ["Al", "6c", 0, 0, 0.2372], ["Se", "6c", 0, 0, 0.1234], ["Se", "6c", 0, 0, 0.2962]], "relaxed_in": "r²SCAN+rVV10", "starting_structure": "a calculated one from the Materials Project", "slab": {"atoms": 14, "thickness_A": 25.8, "surface_cell": {"a": 3.87, "b": 3.87, "gamma": 120.0}}}, "values": {"surface_energy_J_per_m2": 0.12, "cleavage_energy_meV_per_A2": 14.9, "ionisation_energy_eV": 5.19, "electron_affinity_eV": 3.45, "ionisation_energy_hse06_eV": 5.45, "electron_affinity_hse06_eV": 3.36, "gap_at_face_eV": 1.74, "tensile_surface_stress_averaged_over_directions_N_per_m": 0.1, "outer_atoms_move_out_from_slab_middle_A": {"Se": 0.0}}, "ground_state": {"method": "r²SCAN+rVV10", "program": "dft", "energy_above_hull_meV_per_atom": 23, "magnetic_order": "none"}, "notes_on_the_results": {"notes": ["The remaining notes are on the crystal's structure and ground state.", "The crystal lies 23 meV per atom above another structure of this formula, one built by analogy with a form of ZnAl₂Se₄, in space group I-4."]}, "run_times": {"this_property": ["The learned potential PET-OMat, first guess at the structure, which DFT may not use (7 atoms): 8 s on 4 vCPUs (Intel Xeon).", "The learned potential PET-OMat, screening and relaxations of candidate slabs (at most 128 atoms, 15 faces): 2.4 min on 16 vCPUs (Intel Xeon).", "r²SCAN+rVV10 relaxation in a fixed cell (7 atoms, 25 k-points, cell with vacuum, 2 steps): 19 s on 4 vCPUs (AMD EPYC 7R43).", "r²SCAN+rVV10 single point, 2 runs (7 atoms): 7 s (72 k-points) and 10 s (36 k-points, cell with vacuum) on 4 vCPUs (Intel Xeon).", "r²SCAN+rVV10 relaxation in a fixed cell (14 atoms, 25 k-points, cell with vacuum, 2 steps): 8 s on 4 vCPUs (AMD EPYC 9R45).", "r²SCAN+rVV10 single point, 2 runs (cell with vacuum): 6 s (7 atoms, 16 k-points) and 25 s (14 atoms, 36 k-points) on 4 vCPUs (AMD EPYC).", "r²SCAN+rVV10 single point with band energies, 3 runs: from 5 s (7 atoms, 49 k-points, bands at 1 k-point) to 17 s (14 atoms, 36 k-points, bands at 16 k-points, cell with vacuum) on 4 vCPUs (AMD EPYC), summing to 29 s.", "HSE06 single point with band energies (7 atoms, 64 k-points, bands at 2 k-points): 14 s on 16 vCPUs (AMD EPYC).", "HSE06 single point (7 atoms, 16 k-points, cell with vacuum): 8 s on 16 vCPUs (AMD EPYC).", "Together these used 52 vCPU-minutes."]}}